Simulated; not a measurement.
{"formula": "LaPd2In", "space_group": "P6_3/mmc", "property": "surface energy and work function", "of": {"face": "(0 0 0 1)", "terminations": ["La, with Pd at 1.63 Å beneath it as cut", "Pd, with In at 0.72 Å beneath it as cut"]}, "method": {"name": "r²SCAN on a slab", "program": "dft", "known_error": "In our r²SCAN tests, work functions were 0.2 eV too low on average and up to 0.7 (37 faces of 16 crystals), and five elements' mean surface energies within 21% of measurement; compounds' are untested."}, "notes": ["The surface stress is rough: in our test on one face of a metal, it went from 0.8 to 1.9 N/m with the mesh and the thickness.", "The cut breaks 21.3 La–Pd (3.07 to 3.15 Å), 15.9 La–In (3.57 Å) and 5.3 Pd–Pd (3.27 Å) bonds per nm², for the two new faces together.", "The slab's two sides differ, so its energy and stress are their means, and any pair of numbers is in the order of the terminations.", "The slab is bare and stoichiometric. A learned potential (PET-OMat) chose its cut and starting positions, from which r²SCAN relaxed it, with its middle held. A reconstruction may have been missed, and no other thickness was tried."], "values": {"mean_surface_energy_J_per_m2": 1.09, "work_function_eV": [2.27, 4.27], "mean_tensile_surface_stress_averaged_over_directions_N_per_m": 0.5, "outer_atoms_move_out_from_slab_middle_A": [{"La": -0.19}, {"Pd": -0.29}]}, "structure": {"cell": {"a": 4.661, "c": 9.4}, "sites": [["La", "2c", "1/3", "2/3", 0.25], ["Pd", "4f", "1/3", "2/3", 0.5762], ["In", "2a", 0, 0, 0]], "relaxed_in": "r²SCAN", "starting_structure": "a measured one from the Crystallography Open Database", "slab": {"atoms": 16, "thickness_A": 18.8, "surface_cell": {"a": 4.66, "b": 4.66, "gamma": 120.0}}}, "ground_state": {"method": "r²SCAN", "program": "dft", "energy_above_hull_meV_per_atom": 0, "magnetic_order": "none"}, "notes_on_the_results": {"notes": ["Another cut of this face gives 1.13 J/m², as the mean of its two sides.", "Another cut of this face gives 1.18 J/m²."]}, "run_times": {"this_property": ["The learned potential PET-OMat, first guess at the structure, which DFT may not use (8 atoms): 9 s on 4 vCPUs (AMD EPYC).", "The learned potential PET-OMat, screening and relaxations of candidate slabs, 4 runs (at most 112 atoms): from 29 s (1 face) to 2.9 min (13 faces) on 16 vCPUs, summing to 5.0 min.", "r²SCAN relaxation in a fixed cell, 6 runs (cell with vacuum): from 14 s (16 atoms, 64 k-points, 4 steps) to 81 s (48 atoms, 16 k-points, 5 steps) on 16 vCPUs (AMD EPYC), summing to 5.7 min.", "r²SCAN single point, 8 runs: from 18 s (16 atoms, 144 k-points, cell with vacuum) to 1.7 min (48 atoms, 36 k-points, cell with vacuum) on 16 vCPUs (AMD EPYC), summing to 7.3 min.", "r²SCAN single point, 3 runs (8 atoms): from 17 s (1,008 k-points) to 2.1 min (1,320 k-points) on 4 vCPUs (AMD EPYC), summing to 3.6 min.", "Together these used 5.0 vCPU-hours.", "These runs were for 6 cuts of its faces together."]}}